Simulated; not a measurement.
{"material": "bilayer ZrNCl", "family": "bilayers of layered halides, oxides and other crystals", "design": {"layer": "ZrNCl"}, "joint": "bilayer ZrNCl", "method": "Two layers in vacuum, at 0 K, with their atoms and lattice relaxed in r²SCAN+rVV10 (PAW, 500 eV, and 700 eV for the lattice). They are also pressed up to 1.2 Å closer and relaxed again, and the lower minimum is kept. Stiffnesses are those between the layers' centres of mass, with each plane of atoms free to move as a whole, and that for shear is the mean of two directions. The parted layers keep the joint's lattice. Where a crystal has two unlike gaps that alternate, only one is calculated. Band gaps are found on a k-mesh, where any spin–orbit shift is r²SCAN's, and any shift to HSE06 is interpolated from a mesh that may be coarser. Energies and forces have no spin–orbit coupling or dipole correction. No other stacking, magnetic order or charge-density wave is sought.", "check_against_measurements": {"summary": "The gap was compared with those of 43 bulk crystals (Crystallography Open Database), 36 of them with halogens outermost. On the 40 that gave a value it was 0.02 Å too wide on average, and 0.11 Å off in a change between two of them, against 1.0 Å for predicting none. Only three had gaps under 2 Å, which came out about 0.16 Å too narrow, and without them the error is 0.09 Å against 0.46. All but one had at most 8 atoms in a layer's cell, as only half of the list does. The comparison leaves out hydroxides, which are unchecked, and five layers with pnictogens outermost that had been compared earlier, one of which was 1.1 Å wider than its bulk crystal. The stiffnesses were compared with 13 crystals' each, nearly all from a bulk crystal's elastic constants or vibrations, which needn't be a bilayer's. A change in the shear stiffness was off by a factor of 2.3, against 2.7 for predicting none, and one in the normal stiffness by a factor of 2.6, which is no better than predicting none. Without that same pnictogen the factors are 1.5 and 1.9. The work of separation is unchecked.", "properties": {"gap between the layers": {"bar": "met", "least_change_taken_as_resolved": "0.35 Å"}}, "failed": {"normal stiffness": "an error in a change of 0.96 in the logarithm, against a bar of 0.25 and 0.88 for predicting no change"}}, "start": "The layers began as they lie in a measured crystal, of space group 166 (the Crystallography Open Database's entry 1521250; Physica C (Amsterdam) 319, 219, 1999). Their gap began at 2.96 Å. Once relaxed, they were pressed 1.2 Å closer and relaxed again, which led to the same energy, within 0.002 J/m².", "spins": "The calculation has no spin polarisation, since parallel spins didn't lower the energy of one layer, as it began, by over 5 meV a cell.", "k_mesh": [17, 17], "values": {"normal_stiffness_GPa_per_nm": 48.8, "breathing_mode_per_cm": 25.7, "breathing_mode_share_of_rigid_motion": 1.0, "shear_stiffness_GPa_per_nm": 11.4, "shear_modes_per_cm": [12.4, 12.4], "gap_between_outermost_nuclei_angstrom": 3.011, "nearest_atoms": "Cl–Cl", "nearest_distance_angstrom": 3.66, "work_of_separation_J_per_m2": 0.242, "rigid_pull_angstrom_and_J_per_m2": [[-0.361, 0.052], [-0.181, 0.0107], [-0.001, 0.0], [0.179, 0.007], [0.359, 0.023], [0.539, 0.043], [0.719, 0.0637], [0.899, 0.0834], [1.079, 0.1014]], "one_layer_as_it_lies_in_the_joint": {"method": "HSE06 plus r²SCAN's spin–orbit shift", "band_gap_eV": 2.89}, "bilayer": {"method": "HSE06 plus r²SCAN's spin–orbit shift", "band_gap_eV": 2.81}}, "structure_before_relaxing": {"lattice_angstrom": [[3.604, 0.0, 0.0], [-1.802, 3.1212, 0.0], [0.0, 0.0, 30.24]], "symbols": ["Zr", "N", "Zr", "N", "Cl", "Cl", "Zr", "N", "Zr", "N", "Cl", "Cl"], "positions_angstrom": [[0.0, 0.0, 9.2], [0.0, 0.0, 11.538], [1.802, 1.04, 11.816], [1.802, 1.04, 9.478], [0.0, 2.081, 7.376], [0.0, 2.081, 13.64], [1.802, 1.04, 18.424], [1.802, 1.04, 20.762], [0.0, 2.081, 21.04], [0.0, 2.081, 18.702], [0.0, 0.0, 16.6], [0.0, 0.0, 22.864]], "layer": [0, 0, 0, 0, 0, 0, 1, 1, 1, 1, 1, 1]}, "structure": {"lattice_angstrom": [[3.6038, 0.0, 0.0], [-1.8019, 3.121, 0.0], [0.0, 0.0, 30.24]], "symbols": ["Zr", "N", "Zr", "N", "Cl", "Cl", "Zr", "N", "Zr", "N", "Cl", "Cl"], "positions_angstrom": [[0.0, 0.0, 9.192], [0.0, 0.0, 11.36], [1.802, 1.04, 11.814], [1.802, 1.04, 9.646], [0.0, 2.081, 7.389], [0.0, 2.081, 13.615], [1.802, 1.04, 18.427], [1.802, 1.04, 20.595], [0.0, 2.081, 21.049], [0.0, 2.081, 18.881], [0.0, 0.0, 16.626], [0.0, 0.0, 22.852]], "layer": [0, 0, 0, 0, 0, 0, 1, 1, 1, 1, 1, 1]}, "run_times": ["r²SCAN+rVV10 single points (6 atoms): 19 s on 4 vCPUs (Intel Xeon).", "r²SCAN+rVV10 single points (6 atoms): 15 s on 16 vCPUs (AMD EPYC).", "r²SCAN+rVV10 relaxation of the lattice in the DFT code, 2 runs (12 atoms): 71 to 85 s each on 16 vCPUs (AMD EPYC).", "r²SCAN+rVV10 relaxation (12 atoms): 7 s on 16 vCPUs (AMD EPYC).", "r²SCAN+rVV10 relaxation, 2 runs (6 atoms): 55 s each on 4 vCPUs (Intel Xeon).", "r²SCAN+rVV10 single points, 7 runs (12 atoms): 24 to 547 s each on 16 vCPUs (AMD EPYC).", "r²SCAN+rVV10 band edges, 4 runs (6 to 12 atoms): 5 to 9 s each on 16 vCPUs (AMD EPYC).", "r²SCAN spin–orbit band edges, 2 runs (6 to 12 atoms): 22 to 35 s each on 16 vCPUs (AMD EPYC).", "HSE06 band edges, 2 runs (6 to 12 atoms): 17 to 30 s each on 16 vCPUs (AMD EPYC)."]}